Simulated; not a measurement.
{"formula": "RbNa2BO3", "space_group": "Pmmn", "property": "lattice thermal conductivity", "of": {"temperature_K": 600}, "method": {"name": "the phonons' Boltzmann equation with three-phonon, four-phonon and isotope scattering, and wave-like tunnelling between branches, on forces from r²SCAN", "program": "The DFT code, phono3py 4.13 and FourPhonon 1.3, with our own scripts for the force constants", "known_error": "In our tests near 300 K, some in PBEsol, crystals that were too anharmonic for this method or had imaginary modes came out at 0.3 to 4 times the measured value."}, "notes": ["An element's sites are numbered in the order in which the structure lists them.", "Wavevectors q are in the reciprocal axes of the conventional cell.", "The remaining notes are on the crystal's structure and ground state.", "The gap in r²SCAN is typically 20 to 30% too narrow, by our tests."], "caution": "Some of these results are doubtful; see the notes after them.", "values": {"conductivity_W_per_m_K": null}, "structure": {"origin_choice": 2, "cell": {"a": 5.668, "b": 6.084, "c": 5.526}, "sites": [["Rb", "2a", 0.25, 0.25, 0.1104], ["Na", "4e", 0.25, 0.5187, 0.6343], ["B", "2b", 0.25, 0.75, 0.2133], ["O", "2b", 0.25, 0.75, 0.9639], ["O", "4f", 0.5398, 0.25, 0.655]], "relaxed_in": "r²SCAN", "starting_structure": "a measured one from the Crystallography Open Database"}, "ground_state": {"method": "r²SCAN", "program": "dft", "energy_above_hull_meV_per_atom": 0, "magnetic_order": "none"}, "notes_on_the_results": {"notes": ["The conductivity isn't settled, since at 600 K the calculated widths of its phonons are on average 8.7% of their frequencies, and we trust this perturbation theory only up to 8%. Without four-phonon scattering, whose calculated rates are unsure once they are so high, the mean width would be 4.8%. The fitted force constants give no imaginary phonon.", "The solution itself came to 1.38 W/(m K), as a mean over directions. That and the figures below may be far off, and count as no values. In our tests, crystals that were too anharmonic mostly came out at 0.4 to 0.9 times their measured conductivities, but CuI at 4 times. The force constants were fitted to the forces in 100 randomly displaced supercells, with Born charges found by perturbation theory with r²SCAN.", "By direction, the solution came to 1.58 W/(m K) along a, 1.24 along b and 1.33 along c.", "The heat capacity is 2.74 MJ/(m³ K). In displacements as large as classical thermal motion's, the cubic forces are 23% of the harmonic ones. The strongest bonds set that figure, which says little of a loosely held atom. Over all the modes, most of which carry little heat, the phonons' widths are on average 8.7% of their frequencies, and would be 4.8% without four-phonon scattering. Four-phonon collisions make 29% of the scattering of those that carry the heat.", "Half of the heat is carried by phonons below 56 cm⁻¹, and nine tenths below 215, in a spectrum that reaches 1327 and whose widest gap runs from 905 to 1147. Half is carried by free paths of over 3.2 nm, in modes that hold 1.6% of the heat capacity. Half is carried by phonons that are faster than 2.5 km/s, and half by those that live longer than 1.5 ps. These medians follow whichever modes still carry the heat, so more scattering can raise them.", "By frequency, in steps of 50 cm⁻¹ from zero, the shares of the heat are 43, 23, 14, 8, 6 and 3%, with 4% above 300. By branch, counted from the lowest at each wavevector, the first 6 carry 16, 25, 20, 2, 2 and 1%, and the other 36 together 35%.", "These are the 8 modes with the largest shares of the heat on this mesh of 567 wavevectors, each with its number of equivalent wavevectors, its frequency, speed and lifetime, and their joint share: branch 3 at q = (1/9, 0, 0), ×2, 42 cm⁻¹, 6.1 km/s, 7.0 ps, 3.5%; branch 3 at q = (1/9, 0, 1/9), ×4, 45 cm⁻¹, 4.9 km/s, 4.9 ps, 2.8%; branch 2 at q = (1/9, 1/7, 1/9), ×8, 42 cm⁻¹, 3.7 km/s, 4.3 ps, 2.7%; branch 3 at q = (0, 0, 1/9), ×2, 37 cm⁻¹, 5.1 km/s, 7.2 ps, 2.7%; branch 3 at q = (0, 1/7, 0), ×2, 39 cm⁻¹, 4.7 km/s, 6.8 ps, 2.5%; branch 2 at q = (1/9, 1/7, 0), ×4, 35 cm⁻¹, 3.1 km/s, 7.4 ps, 2.0%; branch 2 at q = (1/9, 0, 1/9), ×4, 37 cm⁻¹, 4.0 km/s, 5.0 ps, 1.9%; branch 3 at q = (1/9, 1/7, 0), ×4, 48 cm⁻¹, 4.6 km/s, 3.2 ps, 1.8%. The modes nearest Γ also stand for the longer waves that the mesh misses, so their shares, and those of the lowest frequencies, depend on the mesh. The four-phonon rates are sampled at random, so the lifetime and share of a mode that is scattered mostly that way can be far off.", "It would be 33% higher without four-phonon scattering, 1% higher with one isotope of each element, and the same by relaxation times, which treat every collision as resisting the flow. Tunnelling between modes gives 32% of it, or 0.44 W/(m K), which is left out of the shares of the heat above. Our own correction for the longest sound waves, which phono3py's mesh samples poorly, gives 8% of the conductivity. In grains of 100 nm, whose walls scatter every phonon, it is 1.29 W/(m K), or 93% as much. Of the heat in those grains, tunnelling aside, half is carried below 65 cm⁻¹ and nine tenths below 222, and the lowest three branches carry 56%. With the bulk crystal's tunnelling, the conductivity within such a grain is 1.47 W/(m K) along a, 1.16 along b and 1.25 along c. Tunnelling isn't calculated again for the mean values without four-phonon scattering, with one isotope of each element and in grains, but is held at 0.44 W/(m K).", "By the fitted force constants, the lowest optical mode at Γ is 75 cm⁻¹, moving the atoms mostly along c, with 91% of its kinetic energy on Rb; and the lowest mode of the waves that double the cell, at q = (0, 1/2, 0), is 45 cm⁻¹, moving the atoms mostly along a, with 59% of its kinetic energy on Rb, 22% on O (14% on O2) and 15% on Na.", "At 600 K its phonons are strongly damped. Heat then also shifts their frequencies, which is left out, and can change the value by a third or more.", "A separate calculation of its harmonic spectrum, by frozen waves, found no imaginary mode at its own wavevectors."]}, "run_times": {"this_property": ["Drawing of randomly displaced supercells: 1 s on 4 vCPUs (AMD EPYC).", "r²SCAN single point, 62 runs: from 7 s (70 atoms, 4 k-points) to 19 s (42 atoms, 18 k-points) on 16 vCPUs (AMD EPYC), summing to 12 min.", "r²SCAN single point, 42 runs: from 9 s (42 atoms, 4 k-points) to 27 s (56 atoms, 6 k-points) on 4 vCPUs (AMD EPYC), summing to 11 min.", "r²SCAN DFPT permittivity and Born charges with their ground state (14 atoms, 54 k-points, further k-points of its own for the field's response): 11 s on 16 vCPUs (AMD EPYC).", "phono3py and FourPhonon, phonon Boltzmann transport with three-phonon scattering and randomly sampled four-phonon processes, after a fit of force constants to given forces (14 atoms, 567 three-phonon q-points): 3.3 min on 16 vCPUs (AMD EPYC).", "Together these used 4.9 vCPU-hours."]}}